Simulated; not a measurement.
{"formula": "K3NaOs2O9", "space_group": "P6_3/mmc", "property": "a calculation that gave no result", "of": {"calculation": "magnetocrystalline anisotropy", "settings": {"functional": "r2SCAN", "self-consistent": false}}, "method": {"name": "magnetocrystalline anisotropy, for the crystal as relaxed in r²SCAN", "program": "dft"}, "notes": ["The remaining notes are on the crystal's structure and ground state.", "Without a U, r²SCAN can turn an insulating oxide or halide with moments into a metal.", "The magnetic orders were compared without spin–orbit coupling, which is strong on Os, and can change which is lowest.", "r²SCAN can give a metal moments that are too large, or that the real one lacks, and can choose the wrong order."], "caution": "The crystal's structure or ground state is in some doubt; see the notes after the results.", "structure": {"cell": {"a": 5.971, "c": 14.316}, "sites": [["K", "2b", 0, 0, 0.25], ["K", "4f", "1/3", "2/3", 0.1061], ["Na", "2a", 0, 0, 0], ["Os", "4f", "1/3", "2/3", 0.6496], ["O", "6h", 0.531, 0.062, 0.25], ["O", "12k", 0.1814, 0.3628, 0.5912]], "relaxed_in": "r²SCAN", "starting_structure": "a measured one from the Crystallography Open Database"}, "ground_state": {"method": "r²SCAN", "program": "dft", "energy_above_hull_meV_per_atom": 0, "magnetic_order": "antiferromagnetic", "kind_of_order_is_decided_in_this_method": false}, "notes_on_the_results": {"notes": ["The anisotropy is not settled, since the spins' response to spin–orbit coupling could not be solved.", "The remaining notes are on the crystal's structure and ground state.", "The magnetic order is undecided, since the lowest states are too close to rank with confidence.", "In its magnetic order, a distortion strains the crystal by up to 0.5% and shifts atoms by up to 0.09 Å, which is averaged out in the structure that is given.", "Spin–orbit coupling takes the ground state's density of states at the Fermi level from 0.13 to 0.21 per eV per atom."]}, "run_times": {"this_calculation": ["r²SCAN single point with force-theorem magnetic anisotropy, stopped by an error (60 atoms, 72 k-points, spin-polarised): 11 min on 16 vCPUs (AMD EPYC)."]}}